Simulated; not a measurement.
{"formula": "Ni12Sn3Sb", "space_group": "P4/mmm", "property": "orbital make-up of the electronic states", "method": {"name": "r²SCAN, with Löwdin's projections of the states", "program": "our DFT code", "known_error": "In our tests on 61 crystals, our DFT code and VASP agreed within 0.05 eV on a centre and 1 point on a share nine times in ten, but another choice of orbitals often changes a share by 10 to 60% of itself, and typically moves a centre by 0.1 eV, or by 0.3 for an early metal's d and 0.7 for a metal's p."}, "notes": ["Our DFT code projects the states on free atoms' orbitals, made orthogonal by Löwdin's method, and our own script averages over energy, so counts and shares are approximate.", "A shell's centre is the mean energy of the middle 80% of its filled states, over all its element's atoms, and its marks are the means around their 10% and 90% points. Its count includes its share of the bonds, so a formally empty shell has one too.", "Energies are from the Fermi level, and states are counted down to −12 eV, or −17 for Sn 5s, Sn 5p, Sb 5s and Sb 5p. A shell may have gaps between its marks, so its centre is a mean and needn't be a level. Weight in a distant band can pull a mark far out, and the centre too.", "Densities of states are of both spins, and are converged to about 5%, except beside narrow peaks and in dips. Those at the Fermi level are averaged over about 0.1 eV, so beside a steep edge they take in its tail.", "The rest of the states lies in shells that aren't named, such as most elements' outer s, or in no orbital, as between the atoms. Most metals' empty p shells aren't projected on, so their neighbours' counts and shares take in part of that weight.", "These states are calculated without spin–orbit coupling, which would split Sb 5p and Sn 5p."], "values": {"filled_shells": {"Ni 3d": {"electrons_per_atom": 8.9, "centre_eV": -1.89, "lower_mark_eV": -3.6, "upper_mark_eV": -0.7}, "Sn 5s": {"electrons_per_atom": 1.5, "centre_eV": -8.65, "lower_mark_eV": -10.7, "upper_mark_eV": -3.1}, "Sn 5p": {"electrons_per_atom": 2.9, "centre_eV": -4.65, "lower_mark_eV": -7.3, "upper_mark_eV": -2.2}, "Sb 5s": {"electrons_per_atom": 1.6, "centre_eV": -11.03, "lower_mark_eV": -12.8, "upper_mark_eV": -4.3}, "Sb 5p": {"electrons_per_atom": 3.5, "centre_eV": -5.51, "lower_mark_eV": -7.6, "upper_mark_eV": -2.7}}, "states_at_the_fermi_level_per_eV_per_atom": 0.27, "mean_states_per_eV_per_atom_in_ranges_from_the_fermi_level": {"−1.5 to 0 eV": 2.08, "−0.3 to 0 eV": 0.54, "0 to 0.3 eV": 0.4, "0 to 1.5 eV": 0.45}, "shares_at_the_fermi_level_percent": {"Ni 3d": 83, "Sn 5p": 8, "Sb 5p": 5, "the rest": 4}, "states_at_the_fermi_level_per_eV_per_atom_of_its_element": {"Ni 3d": 0.3, "Sn 5s": 0.002, "Sn 5p": 0.11, "Sb 5s": 0.005, "Sb 5p": 0.23}}, "structure": {"cell": {"a": 3.689, "c": 14.746}, "sites": [["Ni", "1a", 0, 0, 0], ["Ni", "1b", 0, 0, 0.5], ["Ni", "2g", 0, 0, 0.2514], ["Ni", "4i", 0, 0.5, 0.1251], ["Ni", "4i", 0, 0.5, 0.3761], ["Sn", "1c", 0.5, 0.5, 0], ["Sn", "2h", 0.5, 0.5, 0.2491], ["Sb", "1d", 0.5, 0.5, 0.5]], "relaxed_in": "r²SCAN", "starting_structure": "a calculated one from the Alexandria database"}, "ground_state": {"method": "r²SCAN", "program": "our DFT code", "energy_above_hull_meV_per_atom": 5, "magnetic_order": "none"}, "notes_on_the_results": {"notes": ["Within 1.5 eV of the Fermi level the density of states, per eV and atom and averaged over about 0.1 eV, is highest (4.20) at −1.30 eV. It stays above half of that from −1.58 to −0.78 eV, which reaches beyond those 1.5 eV. Within 1.5 eV of the Fermi level it is lowest (0.27) at the Fermi level."]}, "run_times": {"this_property": ["Our DFT code, r²SCAN single point with density of states (16 atoms, 300 k-points, 1,620-point k-mesh for the density of states): 35 s on 16 vCPUs (AMD EPYC)."]}}